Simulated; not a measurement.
{"series": "recombinative desorption, as the site's atoms change (reaction: CH₃* + H* → CH₄(g); crystal: Si; face: (001)-2×1 with rebonded SB steps; cover of the other sites: H; site: two neighbouring rebonded atoms at a step's foot)", "what_changes": "the site's atoms", "about": "These values are gathered from the members' own records, and the series may have further members that aren't given here. A pair of members is compared in the methods that have both. The methods disagree on it if two put it in opposite orders, each by more than any stated margin, and it's otherwise too close to tell if one is within that margin. Signs are counted likewise. A percentage is null where the mean size is within the margin. Agreement between methods doesn't show that they're right.", "quantities": [{"quantity": "the barrier from the lowest earlier minimum on the surface to the saddle, in eV", "methods_and_checks": ["Plane-wave PAW DFT on slabs in the DFT code, with no zero-point terms. A learned potential proposed the structures, r²SCAN+rVV10 converged them, and any other method is a single point on those. This sort of step missed our check against measurements. Against 6 measured barriers to the desorption of H₂ from Si, Ge and diamond, and of HCl and HBr from Ge, with zero-point terms added and the lowest of our mechanisms for each, r²SCAN+rVV10 was off by 0.33 eV on average (15% of their mean size), and too high in 4. On the same structures the error was 0.34 eV (15%) in HSE06-D3(BJ), 0.43 eV (19%) in rev-vdW-DF2, 0.49 eV (21%) in RPBE. Of 8 differences over 0.3 eV between those cases, r²SCAN+rVV10 had the right sign in 8, and was off by 0.63 eV (39%) on average. Most of the references rest on desorption peaks with an assumed prefactor, and are uncertain by about 15%. The largest misses, on diamond, are each for one mechanism. RPBE has no dispersion term, so can put a state that dispersion binds, as it does a large adsorbed molecule, far too high. The methods' agreement is therefore also counted without it. A value “on a cluster” is a hybrid's on the slab, corrected to the named method on a cluster that is cut from it, and so isn't independent of that hybrid's."], "members": [{"member": "at two neighbouring rebonded atoms at a step's foot (Ge–CH₃ and Ge–H)", "note": "Its own record lists a doubt.", "r²SCAN+rVV10": 2.47, "CCSD(T) on a cluster": 2.8, "HSE06-D3(BJ)": 2.52, "rev-vdW-DF2": 2.22, "RPBE": 2.27, "ωB97M-V on a cluster": 2.83}, {"member": "at two neighbouring rebonded atoms at a step's foot (Si–CH₃ and Ge–H)", "note": "Its own record lists a doubt.", "r²SCAN+rVV10": 2.72, "CCSD(T) on a cluster": 3.03, "HSE06-D3(BJ)": 2.75, "rev-vdW-DF2": 2.49, "RPBE": 2.54, "ωB97M-V on a cluster": 3.05}, {"member": "at two neighbouring rebonded atoms at a step's foot (Si–CH₃ and Si–H)", "note": "Its own record lists a doubt.", "r²SCAN+rVV10": 3.08, "CCSD(T) on a cluster": 3.37, "HSE06-D3(BJ)": 3.07, "rev-vdW-DF2": 2.86, "RPBE": 2.9, "ωB97M-V on a cluster": 3.37}], "agreement": {"margin": 0.03, "all methods but CCSD(T) on a cluster and RPBE and ωB97M-V on a cluster": {"on_each_member's_sign": {"agree": 3, "disagree": 0}, "on_each_pair's_order": {"agree": 3, "disagree": 0}}, "all methods": {"on_each_member's_sign": {"agree": 3, "disagree": 0}, "on_each_pair's_order": {"agree": 3, "disagree": 0}}, "HSE06-D3(BJ) against r²SCAN+rVV10": {"on_each_member's_sign": {"agree": 3, "disagree": 0}, "on_each_pair's_order": {"agree": 3, "disagree": 0}, "mean_difference": 0.0233, "mean_absolute_difference_as_percent_of_the_mean_size": 1.1, "mean_absolute_difference_in_changes_between_members_as_percent_of_their_mean_size": 9.8}, "rev-vdW-DF2 against r²SCAN+rVV10": {"on_each_member's_sign": {"agree": 3, "disagree": 0}, "on_each_pair's_order": {"agree": 3, "disagree": 0}, "mean_difference": -0.233, "mean_absolute_difference_as_percent_of_the_mean_size": 8.5, "mean_absolute_difference_in_changes_between_members_as_percent_of_their_mean_size": 4.9}, "CCSD(T) on a cluster against r²SCAN+rVV10": {"on_each_member's_sign": {"agree": 3, "disagree": 0}, "on_each_pair's_order": {"agree": 3, "disagree": 0}, "mean_difference": 0.31, "mean_absolute_difference_as_percent_of_the_mean_size": 11.2, "mean_absolute_difference_in_changes_between_members_as_percent_of_their_mean_size": 6.6}, "RPBE against r²SCAN+rVV10": {"on_each_member's_sign": {"agree": 3, "disagree": 0}, "on_each_pair's_order": {"agree": 3, "disagree": 0}, "mean_difference": -0.187, "mean_absolute_difference_as_percent_of_the_mean_size": 6.8, "mean_absolute_difference_in_changes_between_members_as_percent_of_their_mean_size": 3.3}, "ωB97M-V on a cluster against r²SCAN+rVV10": {"on_each_member's_sign": {"agree": 3, "disagree": 0}, "on_each_pair's_order": {"agree": 3, "disagree": 0}, "mean_difference": 0.327, "mean_absolute_difference_as_percent_of_the_mean_size": 11.9, "mean_absolute_difference_in_changes_between_members_as_percent_of_their_mean_size": 11.5}}}, {"quantity": "the largest rise on the whole way from the reactants to the products, any desorption included, in eV", "methods_and_checks": ["Plane-wave PAW DFT on slabs in the DFT code, with no zero-point terms. A learned potential proposed the structures, r²SCAN+rVV10 converged them, and any other method is a single point on those. This sort of step missed our check against measurements. Against 6 measured barriers to the desorption of H₂ from Si, Ge and diamond, and of HCl and HBr from Ge, with zero-point terms added and the lowest of our mechanisms for each, r²SCAN+rVV10 was off by 0.33 eV on average (15% of their mean size), and too high in 4. On the same structures the error was 0.34 eV (15%) in HSE06-D3(BJ), 0.43 eV (19%) in rev-vdW-DF2, 0.49 eV (21%) in RPBE. Of 8 differences over 0.3 eV between those cases, r²SCAN+rVV10 had the right sign in 8, and was off by 0.63 eV (39%) on average. Most of the references rest on desorption peaks with an assumed prefactor, and are uncertain by about 15%. The largest misses, on diamond, are each for one mechanism. RPBE has no dispersion term, so can put a state that dispersion binds, as it does a large adsorbed molecule, far too high. The methods' agreement is therefore also counted without it. A value “on a cluster” is a hybrid's on the slab, corrected to the named method on a cluster that is cut from it, and so isn't independent of that hybrid's."], "members": [{"member": "at two neighbouring rebonded atoms at a step's foot (Ge–CH₃ and Ge–H)", "note": "Its own record lists a doubt.", "r²SCAN+rVV10": 2.47, "CCSD(T) on a cluster": 2.8, "HSE06-D3(BJ)": 2.52, "rev-vdW-DF2": 2.22, "RPBE": 2.27, "ωB97M-V on a cluster": 2.83}, {"member": "at two neighbouring rebonded atoms at a step's foot (Si–CH₃ and Ge–H)", "note": "Its own record lists a doubt.", "r²SCAN+rVV10": 2.72, "CCSD(T) on a cluster": 3.03, "HSE06-D3(BJ)": 2.75, "rev-vdW-DF2": 2.49, "RPBE": 2.54, "ωB97M-V on a cluster": 3.05}, {"member": "at two neighbouring rebonded atoms at a step's foot (Si–CH₃ and Si–H)", "note": "Its own record lists a doubt.", "r²SCAN+rVV10": 3.08, "CCSD(T) on a cluster": 3.37, "HSE06-D3(BJ)": 3.07, "rev-vdW-DF2": 2.86, "RPBE": 2.9, "ωB97M-V on a cluster": 3.37}], "agreement": {"margin": 0.03, "all methods but CCSD(T) on a cluster and RPBE and ωB97M-V on a cluster": {"on_each_member's_sign": {"agree": 3, "disagree": 0}, "on_each_pair's_order": {"agree": 3, "disagree": 0}}, "all methods": {"on_each_member's_sign": {"agree": 3, "disagree": 0}, "on_each_pair's_order": {"agree": 3, "disagree": 0}}, "HSE06-D3(BJ) against r²SCAN+rVV10": {"on_each_member's_sign": {"agree": 3, "disagree": 0}, "on_each_pair's_order": {"agree": 3, "disagree": 0}, "mean_difference": 0.0233, "mean_absolute_difference_as_percent_of_the_mean_size": 1.1, "mean_absolute_difference_in_changes_between_members_as_percent_of_their_mean_size": 9.8}, "rev-vdW-DF2 against r²SCAN+rVV10": {"on_each_member's_sign": {"agree": 3, "disagree": 0}, "on_each_pair's_order": {"agree": 3, "disagree": 0}, "mean_difference": -0.233, "mean_absolute_difference_as_percent_of_the_mean_size": 8.5, "mean_absolute_difference_in_changes_between_members_as_percent_of_their_mean_size": 4.9}, "CCSD(T) on a cluster against r²SCAN+rVV10": {"on_each_member's_sign": {"agree": 3, "disagree": 0}, "on_each_pair's_order": {"agree": 3, "disagree": 0}, "mean_difference": 0.31, "mean_absolute_difference_as_percent_of_the_mean_size": 11.2, "mean_absolute_difference_in_changes_between_members_as_percent_of_their_mean_size": 6.6}, "RPBE against r²SCAN+rVV10": {"on_each_member's_sign": {"agree": 3, "disagree": 0}, "on_each_pair's_order": {"agree": 3, "disagree": 0}, "mean_difference": -0.187, "mean_absolute_difference_as_percent_of_the_mean_size": 6.8, "mean_absolute_difference_in_changes_between_members_as_percent_of_their_mean_size": 3.3}, "ωB97M-V on a cluster against r²SCAN+rVV10": {"on_each_member's_sign": {"agree": 3, "disagree": 0}, "on_each_pair's_order": {"agree": 3, "disagree": 0}, "mean_difference": 0.327, "mean_absolute_difference_as_percent_of_the_mean_size": 11.9, "mean_absolute_difference_in_changes_between_members_as_percent_of_their_mean_size": 11.5}}}, {"quantity": "the reaction energy, in eV", "methods_and_checks": ["Plane-wave PAW DFT on slabs in the DFT code, with no zero-point terms. A learned potential proposed the structures, r²SCAN+rVV10 converged them, and any other method is a single point on those. This sort of step missed our check against measurements. Against 6 measured barriers to the desorption of H₂ from Si, Ge and diamond, and of HCl and HBr from Ge, with zero-point terms added and the lowest of our mechanisms for each, r²SCAN+rVV10 was off by 0.33 eV on average (15% of their mean size), and too high in 4. On the same structures the error was 0.34 eV (15%) in HSE06-D3(BJ), 0.43 eV (19%) in rev-vdW-DF2, 0.49 eV (21%) in RPBE. Of 8 differences over 0.3 eV between those cases, r²SCAN+rVV10 had the right sign in 8, and was off by 0.63 eV (39%) on average. Most of the references rest on desorption peaks with an assumed prefactor, and are uncertain by about 15%. The largest misses, on diamond, are each for one mechanism. RPBE has no dispersion term, so can put a state that dispersion binds, as it does a large adsorbed molecule, far too high. The methods' agreement is therefore also counted without it. A value “on a cluster” is a hybrid's on the slab, corrected to the named method on a cluster that is cut from it, and so isn't independent of that hybrid's."], "members": [{"member": "at two neighbouring rebonded atoms at a step's foot (Ge–CH₃ and Ge–H)", "note": "Its own record lists a doubt.", "r²SCAN+rVV10": 1.33, "HSE06-D3(BJ)": 1.38, "rev-vdW-DF2": 1.19, "RPBE": 0.86}, {"member": "at two neighbouring rebonded atoms at a step's foot (Si–CH₃ and Ge–H)", "note": "Its own record lists a doubt.", "r²SCAN+rVV10": 1.78, "HSE06-D3(BJ)": 1.81, "rev-vdW-DF2": 1.69, "RPBE": 1.34}, {"member": "at two neighbouring rebonded atoms at a step's foot (Si–CH₃ and Si–H)", "note": "Its own record lists a doubt.", "r²SCAN+rVV10": 2.1, "HSE06-D3(BJ)": 2.12, "rev-vdW-DF2": 2.07, "RPBE": 1.72}], "agreement": {"margin": 0.03, "all methods but RPBE": {"on_each_member's_sign": {"agree": 3, "disagree": 0}, "on_each_pair's_order": {"agree": 3, "disagree": 0}}, "all methods": {"on_each_member's_sign": {"agree": 3, "disagree": 0}, "on_each_pair's_order": {"agree": 3, "disagree": 0}}, "HSE06-D3(BJ) against r²SCAN+rVV10": {"on_each_member's_sign": {"agree": 3, "disagree": 0}, "on_each_pair's_order": {"agree": 3, "disagree": 0}, "mean_difference": 0.0333, "mean_absolute_difference_as_percent_of_the_mean_size": 1.9, "mean_absolute_difference_in_changes_between_members_as_percent_of_their_mean_size": 3.9}, "rev-vdW-DF2 against r²SCAN+rVV10": {"on_each_member's_sign": {"agree": 3, "disagree": 0}, "on_each_pair's_order": {"agree": 3, "disagree": 0}, "mean_difference": -0.0867, "mean_absolute_difference_as_percent_of_the_mean_size": 5.0, "mean_absolute_difference_in_changes_between_members_as_percent_of_their_mean_size": 14.3}, "RPBE against r²SCAN+rVV10": {"on_each_member's_sign": {"agree": 3, "disagree": 0}, "on_each_pair's_order": {"agree": 3, "disagree": 0}, "mean_difference": -0.43, "mean_absolute_difference_as_percent_of_the_mean_size": 24.8, "mean_absolute_difference_in_changes_between_members_as_percent_of_their_mean_size": 11.7}}}]}